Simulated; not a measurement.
{"formula": "ZnGa2Te2Se2", "space_group": "C2", "property": "electric field gradients and quadrupole couplings", "method": {"name": "r²SCAN+rVV10", "program": "dft", "known_error": "In our tests on 74 crystals, 83 quadrupole couplings of various elements lay typically 10% from the measured ones, and within 25% four times in five, though small ones can be far off."}, "notes": ["The gradients are for atoms at rest. Vzz is the tensor's principal value of largest size. A coupling is the size of eQVzz/h, for the isotope's tabulated quadrupole moment Q (Stone, IAEA, INDC(NDS)-0833, 2021). A site's number counts its element's sites in the structure's order.", "Spin–orbit coupling is left out, which can move the gradients at and beside Te. In our tests it moved some heavy elements' by next to nothing, and Bi's in Bi₂Se₃ by over half.", "The remaining notes are on the crystal's structure and ground state.", "The gap in r²SCAN+rVV10 is typically 20 to 30% too narrow, by our tests.", "With spin–orbit coupling a gap in r²SCAN+rVV10 is usually too narrow, so it needn't be nearer the real one than the gap without."], "values": {"sites": {"Zn": {"Vzz_1e21_V_per_m2": -0.85, "asymmetry": 0.39, "isotope": "67Zn", "quadrupole_coupling_size_MHz": 2.51, "highest_NQR_line_MHz": 0.734}, "Ga1": {"Vzz_1e21_V_per_m2": -0.96, "asymmetry": 0.6, "Vzz_axis": "at 74° to its shortest bond (to Se)", "isotope": "69Ga", "quadrupole_coupling_size_MHz": 3.95, "highest_NQR_line_MHz": 2.09}, "Ga2": {"Vzz_1e21_V_per_m2": -0.81, "asymmetry": 0.26, "Vzz_axis": "along a", "isotope": "69Ga", "quadrupole_coupling_size_MHz": 3.33, "highest_NQR_line_MHz": 1.68}, "Te": {"Vzz_1e21_V_per_m2": -29.3, "asymmetry": 0.58}, "Se": {"Vzz_1e21_V_per_m2": -20.4, "asymmetry": 0.46}}}, "structure": {"cell": {"a": 8.067, "b": 11.244, "c": 5.777, "beta": 133.87}, "sites": [["Zn", "2a", 0, 0, 0], ["Ga", "2a", 0, 0.5021, 0], ["Ga", "2b", 0, 0.266, 0.5], ["Te", "4c", 0.2274, 0.6418, 0.4989], ["Se", "4c", 0.2484, 0.375, 0.0052]], "relaxed_in": "r²SCAN+rVV10", "starting_structure": "a calculated one, made by putting other elements into a structure from the Materials Project or the Crystallography Open Database and relaxing it with the learned potential PET-OMat"}, "ground_state": {"method": "r²SCAN+rVV10", "program": "dft", "energy_above_hull_meV_per_atom": 20, "magnetic_order": "none"}, "notes_on_the_results": {"notes": ["By Löwdin's projections, Ga1's p orbital along the axis of Vzz holds 0.64 electrons, and the two across it 0.59 each on average; Ga2's p orbital along the axis of Vzz holds 0.64 electrons, and the two across it 0.60 each on average. These counts move charge from anions to cations, so they compare only between sites with like neighbours, and to about 0.03 electron. In our tests an imbalance of under 0.2 electron followed the gradient poorly."]}, "run_times": {"this_property": ["r²SCAN+rVV10 single point with electric field gradients (7 atoms, 200 k-points): 36 s on 4 vCPUs (AMD EPYC).", "r²SCAN+rVV10 single point (7 atoms, 200 k-points): 48 s on 4 vCPUs (AMD EPYC).", "Together these used 5.6 vCPU-minutes."]}}